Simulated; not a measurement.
{"formula": "SrVO3", "space_group": "I4/mcm", "property": "magnetocrystalline anisotropy and orbital moments", "method": {"name": "r²SCAN with spin–orbit coupling, by second variation with a local stand-in for r²SCAN's exchange–correlation kernel in the spins' response", "program": "dft", "known_error": "On insulators with first-row d³ or high-spin d⁵ ions in our tests, it missed the measured anisotropy by up to 0.35 meV per magnetic atom."}, "notes": ["The finest k-mesh has 1,568 points, with 131 empty bands and a smearing of 0.1 eV.", "An element's sites are numbered as they come in the structure.", "The remaining notes are on the crystal's structure and ground state.", "r²SCAN+U can choose the wrong magnetic order, or give one to a crystal that really has none.", "A U can give moments to a compound with one d electron that really has none, as it does the metal SrVO₃, and VO₂, whose ions really pair.", "With a U, an order of the d orbitals can distort a crystal far more than it really does."], "caution": "Some of these results are doubtful; see the notes after them.", "values": {"anisotropy_constant_MJ_per_m3": null}, "structure": {"cell": {"a": 5.403, "c": 7.871}, "sites": [["Sr", "4a", 0, 0, 0.25], ["V", "4d", 0, 0.5, 0], ["O", "4b", 0, 0.5, 0.25], ["O", "8h", 0.2416, 0.7416, 0]], "relaxed_in": "r²SCAN+U (U = 1 eV on V)", "starting_structure": "a calculated one from the Open Quantum Materials Database"}, "ground_state": {"method": "r²SCAN+U", "program": "dft", "energy_above_hull_meV_per_atom": 0, "magnetic_order": "antiferromagnetic"}, "notes_on_the_results": {"notes": ["None of the figures below is given as a value, since r²SCAN loses the gap that the crystal has in its ground state.", "Spin–orbit coupling is added to the collinear state by second variation. In r²SCAN the spin moments within atomic spheres are V ±0.70, O2 ±0.04 μB. This calculation leaves out the U, so its moments and gap differ from the ground state's.", "The easiest direction comes out as c. Spins along [1 −0.34 0] cost 0.0166 meV per magnetic atom more, and along [0.34 1 0], the hardest, 0.0166. The barrier between the first two is K = 0.046 MJ/m³, to within about 0.015 from the k-points and their smearing.", "Orbital moments within atomic spheres, in second variation, with the spins along c and then along [1 −0.34 0], and positive where parallel to the atom's spin: V −0.017 and −0.019 μB.", "In the calculated order, spins are parallel out to 3.82 Å, and opposed in all of the V–V pairs at 3.94 Å and in none at 5.40 Å. The real crystal's pattern can be another.", "The remaining notes are on the crystal's structure and ground state.", "The crystal's relaxation began in space group R-3c with 10 atoms in the primitive cell, and didn't keep that symmetry, though it ended within 0.03 Å of some that it had lacked."]}, "run_times": {"this_property": ["r²SCAN single point with force-theorem magnetic anisotropy, 2 runs (20 atoms, 196 k-points, spin-polarised): 1.7 min and 8.6 min (1,568-point k-mesh for the non-self-consistent bands) on 16 vCPUs (AMD EPYC).", "pymatgen, Ewald sums of magnetic dipoles: 1 s on 4 vCPUs (AMD EPYC).", "Together these used 2.7 vCPU-hours."]}}